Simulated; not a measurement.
{"formula": "Ga4Sb3As", "space_group": "P-43m", "property": "phonon-limited carrier mobility", "of": {"carriers": "holes"}, "method": {"name": "An attempt at the Boltzmann equation with all phonons and electron–phonon matrix elements in PBEsol at the structure given", "program": "ABINIT 10.8.3"}, "notes": ["The remaining notes are on the crystal's structure and ground state.", "With spin–orbit coupling a gap in r²SCAN+rVV10 is usually too narrow, so it needn't be nearer the real one than the gap without."], "caution": "Some of these results are doubtful; see the notes after them.", "values": {"drift_mobility_300K_cm2_per_V_s": null}, "structure": {"cell": {"a": 5.993}, "sites": [["Ga", "4e", 0.241, 0.241, 0.241], ["Sb", "3c", 0, 0.5, 0.5], ["As", "1a", 0, 0, 0]], "relaxed_in": "r²SCAN+rVV10", "starting_structure": "an ordered model of a disordered alloy, made by putting other elements into a structure from the Materials Project or the Crystallography Open Database and relaxing it with the learned potential PET-OMat"}, "ground_state": {"method": "r²SCAN+rVV10", "program": "our DFT code", "energy_above_hull_meV_per_atom": 24, "magnetic_order": "none"}, "notes_on_the_results": {"notes": ["No value is given, since we calculate the scattering in PBEsol, in which this crystal's valence and conduction bands overlap or lie under 0.1 eV apart, or else meet once spin–orbit coupling is added.", "The remaining notes are on the crystal's structure and ground state.", "In r²SCAN+rVV10, a gap as narrow as this crystal's is often half the real one, or less."], "on_the_method": {"known_error": "It leaves out defects, dopants, polarons and two-phonon scattering, and our tests, in which ten mobilities came out 0.7 to 3.2 times those measured, had no run that failed a check, as this one did."}}, "run_times": {"this_property": ["ABINIT, PBEsol search for band valleys with its ground state (8 atoms): 3.1 min on 32 vCPUs (Intel Xeon)."]}}